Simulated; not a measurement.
{"formula": "MgCdSi2As4", "space_group": "I-4", "property": "point defect", "of": {"defect": "Mg vacancy"}, "method": {"name": "r²SCAN supercell at one k-point, searched from several starting structures in PBEsol, corrected for its size, and set against HSE06's band edges", "program": "VASP 6.6.1, with our DFT code for the band edges and the permittivity, and pydefect 0.10.1 for the correction", "known_error": "This sort of defect wasn't checked systematically, but donors' levels deeper than 0.1 eV were 0.4 eV from measured ones on average, and anion vacancies' 0.6 eV, and localised holes were up to 0.8 eV too deep; formation energies were 0.5 eV off for Schottky and Frenkel pairs, nearly all in halides, and a like calculation of neutral oxygen vacancies was 0.8 eV off."}, "notes": ["Charges from +2 to −2 were calculated, in a supercell of 48 atoms whose images lie 10.8 Å apart. There, at one mean-value k-point, away from Γ, VASP relaxed 20 defect structures with PBEsol, and then, with r²SCAN, the best at each charge that the defect held. A relaxation stops, often at its first step in the second functional, once it is predicted to gain under 4 meV more in the first or 8 meV in the second, and that gain is counted. One that runs out of steps may have up to 50 meV left. The size correction (after Kumagai and Oba) uses a static permittivity of 12.0 to 12.3 by axis.", "At a charge of 0 or above, the vacancy's holes can bond the anions around it in many ways. So further starting structures brought those anions together, or moved one towards the empty site. The most promising new structures, if any, were also relaxed in r²SCAN, and count where it finds them clearly lower. A still lower one isn't ruled out.", "The remaining notes are on the crystal's structure and ground state.", "The gap in r²SCAN is typically 20 to 30% too narrow, by our tests."], "caution": "Some of these results are doubtful; see the notes after them.", "values": {"host_band_gap_eV": 1.88, "stable_charges": [0, -1, -2], "further_charges_may_be_stable": true, "transition_levels": [{"charges": "0/-1", "above_valence_band_eV": null, "below_conduction_band_eV": null}, {"charges": "-1/-2", "above_valence_band_eV": 0.7, "below_conduction_band_eV": 1.19}], "formation_energy_with_fermi_level_at_valence_band_top_eV": {"0": null, "-1": 2.43, "-2": 3.13}, "formation_energy_with_fermi_level_in_mid_gap_eV": 1.25, "growth_for_these_energies": {"favours_the_defect": "most", "chemical_potentials_from_elements_at_0_K_eV": {"Mg": -1.36}, "in_equilibrium_with": ["solid CdSiAs₂ from the Materials Project", "solid SiAs₂ from the Materials Project"]}, "opposite_growth": {"chemical_potentials_from_elements_at_0_K_eV": {"Mg": -1.14}, "in_equilibrium_with": ["elemental Si", "solid CdSiAs₂ from the Materials Project", "solid Mg₃As₂ from the Materials Project"], "adds_to_formation_energy_eV": 0.22}, "unpaired_electrons": {"-1": 1, "-2": 0}}, "structure": {"cell": {"a": 5.913, "c": 10.823}, "sites": [["Mg", "2a", 0, 0, 0], ["Cd", "2c", 0, 0.5, 0.25], ["Si", "2b", 0, 0, 0.5], ["Si", "2d", 0, 0.5, 0.75], ["As", "8g", 0.2114, 0.2535, 0.6229]], "relaxed_in": "r²SCAN", "starting_structure": "a calculated one from the Open Quantum Materials Database"}, "ground_state": {"method": "r²SCAN", "program": "our DFT code", "energy_above_hull_meV_per_atom": 0, "magnetic_order": "none"}, "notes_on_the_results": {"notes": ["Aligned by the mean electrostatic potential, HSE06's valence-band top lies 0.21 eV below r²SCAN's, and its conduction-band bottom 0.10 eV above r²SCAN's, whose gap is 1.57 eV with the supercell's settings. Unless it is said below, a deep level stays put while those edges move, so its depth changes by that edge's shift.", "The level (0/−1) isn't given: a further hole may well be held like the one before it, but this method can't show how deeply. At the level (−1/−2) the hole is localised on a single As (one with 1 Cd and 2 Si neighbours), though it is at the point of spreading. Its energy is taken from the orbital that it empties, in the distorted cell with that orbital filled, since r²SCAN would spread it out, and moves with the valence-band top from r²SCAN to HSE06. In our tests holes that spread this far over their neighbours came out 0.2 to 0.3 eV too deep in a cell of the usual size. It isn't known whether the defect can turn positive.", "At a charge of −2, its 4 nearest As (at first 2.61 Å away) move about 0.25 Å inwards. At a charge of −1 the defect has the localised hole. 43% of its orbital is on one As, with 14% in all on two more As nearby. The first As's 2 bonds to Si, of 2.36 Å, lengthen by 0.03 Å, and its bond to Cd, of 2.64 Å, lengthens by 0.03 Å. The As moves 0.26 Å relative to those neighbours.", "The following capture's numbers are only for information, and aren't settled, since the carrier is loosely trapped, and in GaN such a one's emission came out 0.8 eV too low. At a charge of −1 the defect can capture an electron from the conduction-band bottom, which frees 1.19 eV. The atoms then move, by 3.6 amu^½ Å in mass-weighted distance, and give 0.33 eV to phonons, so the emission peaks at 0.86 eV. Of that relaxation, 0.09 eV is the correction for the cell's size, mostly for the ions' polarisation beyond it. The motion and its forces are only those within the cell. By the forces that set off that motion, the phonons' mean energy is 27 meV, and so the Huang–Rhys factor is 12. That makes the band 0.22 eV wide at half its height in the cold, and 0.32 eV at 300 K. The two states' parabolas cross 0.56 eV up, which is the classical barrier to capture without light. Any error in HSE06's gap passes into these energies.", "These further numbers aren't settled. States at a charge of +2 and 0 aren't counted, since this method can't put a further, loosely held hole on the same footing as the trapped first one. If they are counted, then by r²SCAN's own states, at +2, +1, 0, −1 and −2, without the trapped one, the metastable (0/−1) lies 0.03 eV above the valence-band top, and (+2/−1) lies 0.09 eV above the valence-band top. A carrier in a wide orbital is counted from its band edge there, and moves with it from r²SCAN to HSE06. The energy of so spread a hole depends on the cell. At its one k-point, the perfect crystal's highest filled level lies 0.28 eV below the valence-band top.", "With the Fermi level at the valence-band top, Si on Mg's site and a distant vacancy of Si together cost 1.2 eV less, so there this vacancy may turn into such a pair.", "These numbers aren't settled, and are only for information. With the Fermi level at the valence-band top, the formation energy came out at 2.40 eV or less at a charge of 0. A bound isn't a run's energy, but that of the next charge with a weakly bound carrier added.", "With the Fermi level at the valence-band top, the formation energy is 2.86 eV at a charge of +1. By these runs that charge is never stable, and in a larger cell the defect may not keep it.", "With the Fermi level less than 0.32 eV below the conduction-band bottom its energy is below zero, so it would form until it had pushed the Fermi level back."]}, "run_times": {"this_property": ["Our DFT code, r²SCAN single point (8 atoms, 4×4×4 k-mesh): 8 s on 4 vCPUs (Intel Xeon 6975P-C).", "Our DFT code, HSE06 single point with band energies (8 atoms, 4×4×4 k-mesh, bands at 4 k-points): 51 s on 16 vCPUs (Intel Xeon).", "Our DFT code, r²SCAN single point with band energies (8 atoms, 5×5×5 k-mesh, bands at 4 k-points): 10 s on 4 vCPUs (Intel Xeon Platinum 8259CL).", "Our DFT code, r²SCAN DFPT Γ-point phonons, permittivity and Born charges with their ground state (8 atoms, 75 k-points, 7×7×7 k-mesh for the density and further k-points of its own for the field's response): 2.8 min on 4 vCPUs (Intel Xeon 6975P-C).", "pydefect, finite-size charge corrections, 24 runs: 2 to 4 s each on 4 vCPUs, summing to 69 s.", "Its runs, timed or not, include those on the perfect crystal, and any on an element, but not those behind its hull of competing phases."]}}